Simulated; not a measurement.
{"formula": "In6IrO12", "space_group": "R-3", "property": "band gap and magnetic moments under pressure", "method": {"name": "r²SCAN, from cells of slightly less and more volume with the shape and atoms relaxed, at 0 K", "program": "dft", "known_error": "In our tests of r²SCAN on nine mostly stiff crystals without moments, the gap's dE/d ln V was on average 1.0 eV from the measured one and its dE/dP 7 meV per GPa, though a soft crystal's error per GPa can be many times that, and those tests say nothing of a magnet's slopes."}, "notes": ["The slopes leave out spin–orbit coupling, which can change them.", "The remaining notes are on the crystal's structure and ground state.", "With spin–orbit coupling a gap in r²SCAN is usually too narrow, so it needn't be nearer the real one than the gap without.", "The magnetic orders were compared without spin–orbit coupling, which is strong on Ir, and can change which is lowest.", "r²SCAN can choose the wrong magnetic order, or give one to a crystal that really has none."], "caution": "Some of these results are doubtful; see the notes after them.", "values": {"gap_slope_with_pressure_meV_per_GPa": null, "gap_slope_with_log_volume_eV": null, "least_direct_gap_slope_with_log_volume_eV": -0.14, "log_moment_slope_with_log_volume": 0.16, "hydrostatic_bulk_modulus_GPa": 170}, "structure": {"cell": {"a": 9.476, "c": 8.977}, "sites": [["In", "18f", 0.0367, 0.2514, 0.6458], ["Ir", "3a", 0, 0, 0], ["O", "18f", 0.0224, 0.2201, 0.3956], ["O", "18f", 0.0252, 0.1834, 0.8849]], "relaxed_in": "r²SCAN", "starting_structure": "a calculated one from the Alexandria database"}, "ground_state": {"method": "r²SCAN", "program": "dft", "energy_above_hull_meV_per_atom": 22, "band_gap_eV": 0.85, "band_gap_with_spin_orbit_eV": 0.68, "magnetic_order": "antiferromagnetic"}, "notes_on_the_results": {"notes": ["With 2% less and more volume (steps of 0.02 in ln V), and the shape and atoms relaxed, in the same magnetic order, the pressure changes by +3.56 and −3.25 GPa, which is a bulk modulus of 170 GPa. Each 1% of volume changes a by 0.34% and c by 0.32%.", "The r²SCAN gap changes by −12 meV when squeezed and by +1 meV when stretched. Those make no single slope, as the bottom of the conduction bands moves to another k-point when stretched. The squeezed side alone gives a dE/d ln V of 0.59 eV and the stretched side 0.04, and neither counts as a result.", "The least direct gap changes by +1 meV when squeezed and by −4 meV when stretched, so its dE/d ln V is −0.14 eV and its dE/dP is 0.8 meV per GPa. The two sides differ, so that slope is rough.", "The integral of the spin density's size, which is 0.16 μB per atom, changes by −0.32% when squeezed and by +0.32% when stretched, so d ln m/d ln V is 0.16.", "A slope of under 1 eV in the volume is within the method's error, so even its sign is unsure.", "The remaining notes are on the crystal's structure and ground state.", "The ground state's band edges weren't searched for again with spin–orbit coupling, so its gap with that may be too wide.", "Without a U, the gap in r²SCAN of a compound with moments on an open d shell can be several times too narrow."]}, "run_times": {"this_property": ["r²SCAN relaxation in a fixed cell, 9 runs (38 atoms, 80 k-points, spin-polarised): from 48 s (4 steps) to 92 s (5 steps) on 16 vCPUs (AMD EPYC), summing to 9.7 min.", "r²SCAN single point with band energies, 3 runs (38 atoms, 80 k-points, spin-polarised): from 44 s to 46 s (both of those: bands at 41 k-points) on 16 vCPUs (AMD EPYC), summing to 2.2 min.", "Together these used 3.2 vCPU-hours."]}}